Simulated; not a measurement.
{"formula": "Sc5Rh2Al4", "space_group": "Pbam", "property": "relaxed structure and formation energy", "method": {"name": "r²SCAN", "program": "dft", "known_error": "On alloys and other crystals with few anions or none in our tests, it missed measured formation enthalpies by 0.05 eV per atom and volumes by 1.5% on average. Its competing phases and elements may have used any of our builds. Put on one zero, their energies agreed within 0.13 meV per atom in nine of ten, but about one magnetic run in fifty ended in another state."}, "notes": ["A learned potential took the relaxation's first steps, and DFT finished it. No distortion of lower symmetry was looked for, except any that an order of spins or orbitals brings, so the crystal may be unstable against one.", "The hull is built from a list of measured and predicted phases of these elements, in the same method. Most of those were relaxed by a learned potential and then loosely by DFT, which in a few left the potential's cell as it was.", "In our tests the cohesive energies of 22 transition metals missed by 0.4 eV per atom on average, and a compound carries its elements' errors in proportion.", "The states at the Fermi level are averaged over about 0.1 eV.", "A label such as Sc1 counts that element's sites, in the structure's order.", "The formation energy is relative to hcp Sc (ferromagnetic in r²SCAN, unlike the real metal; the moments lower that metal by about 40 meV per Sc atom), fcc Rh and fcc Al.", "Our list of phases has no other structure of this formula, so none was compared."], "values": {"formation_energy_eV_per_atom": -0.723, "energy_above_hull_meV_per_atom": 31, "cohesive_energy_eV_per_atom": 4.85, "band_gap_eV": 0.0, "states_at_fermi_level_per_eV_per_atom": 0.48, "unenhanced_sommerfeld_coefficient_mJ_per_K2_per_mol_of_atoms": 1.13, "density_g_per_cm3": 4.38, "volume_Å3_per_atom": 18.56, "magnetic_order": "none", "dimensions_of_bonding": 3, "is_polar": false, "nearest_neighbours_Å": {"Sc–Rh": 2.62, "Rh–Al": 2.7, "Sc–Al": 2.96}, "neighbours": {"Sc1": "8 Al (4 at 2.96 and 4 at 3.06 Å) and 4 Sc (2 at 3.11 and 2 at 3.24 Å) [cuboctahedron]", "Sc2": "2 Rh at 2.62 Å (76° apart), 6 Al (2 at 2.96, 2 at 3.04 and 2 at 3.11 Å) and 5 Sc at 3.11 to 3.50 Å", "Sc3": "4 Rh (2 at 2.69 and 2 at 2.72 Å), 6 Al (2 at 3.02, 2 at 3.06 and 2 at 3.08 Å) and 3 Sc (2 at 3.24 and 1 at 3.50 Å)", "Rh": "6 Sc (2 at 2.62, 2 at 2.69 and 2 at 2.72 Å) and 3 Al (1 at 2.70, 1 at 2.75 and 1 at 3.10 Å)", "Al1": "2 Rh at 2.75 and 3.10 Å, 3 Al (1 at 2.98 and 2 at 3.24 Å) and 8 Sc (2 at 3.04, 4 at 3.06 and 2 at 3.08 Å)", "Al2": "1 Rh at 2.70 Å, 8 Sc (4 at 2.96, 2 at 3.02 and 2 at 3.11 Å) and 3 Al (1 at 2.98 and 2 at 3.24 Å) [anticuboctahedron]"}, "shortest_distances_of_other_pairs_Å": {"Rh–Rh": 3.24}, "lowest_mixture_of_other_formulas": [{"formula": "Sc6Rh5Al7", "space_group": "P6_3/mcm", "share_of_atoms": 0.636, "formation_energy_eV_per_atom": -0.96, "structure_is_by_analogy": true}, {"formula": "Sc2Al", "space_group": "P6_3/mmc", "share_of_atoms": 0.333, "formation_energy_eV_per_atom": -0.376, "structure_is_from": "the Materials Project"}, {"formula": "Sc4RhAl", "space_group": "F-43m", "share_of_atoms": 0.03, "formation_energy_eV_per_atom": -0.567, "structure_is_from": "Alexandria"}], "energy_above_that_mixture_meV_per_atom": 31}, "structure": {"cell": {"a": 7.426, "b": 16.953, "c": 3.243}, "sites": [["Sc", "2a", 0, 0, 0], ["Sc", "4g", 0.1229, 0.42, 0], ["Sc", "4g", 0.2432, 0.2206, 0], ["Rh", "4h", 0.025, 0.3065, 0.5], ["Al", "4h", 0.07, 0.8502, 0.5], ["Al", "4h", 0.2103, 0.572, 0.5]], "relaxed_in": "r²SCAN", "before_relaxation": {"source": "a guess, made by putting other elements into another crystal's structure, and relaxing or resizing it with learned potentials", "space_group": "Pbam", "cell": {"a": 7.477, "b": 16.916, "c": 3.226}, "sites": [["Sc", "2a", 0, 0, 0], ["Sc", "4g", 0.123, 0.4198, 0], ["Sc", "4g", 0.2372, 0.2181, 0], ["Rh", "4h", 0.0205, 0.3063, 0.5], ["Al", "4h", 0.0775, 0.849, 0.5], ["Al", "4h", 0.2067, 0.569, 0.5]]}}, "notes_on_the_results": {"notes": ["The relaxed crystal is itself among the listed phases, one built by analogy with a form of Sc₅Rh₂In₄.", "No lower state came from starting with parallel or opposed spins. The first, coarse run had moments, which died in the relaxation."]}, "run_times": {"relaxation_and_ground_state": ["The learned potential PET-MAD, first guess at the structure, which DFT may not use (22 atoms): 16 s on 4 vCPUs (AMD EPYC).", "r²SCAN single point, 3 runs (22 atoms): from 23 s (96 k-points, light settings) to 32 s (20 k-points, spin-polarised) on 4 vCPUs (AMD EPYC), summing to 79 s.", "r²SCAN single point, 8 runs: from 16 s (22 atoms, 96 k-points, spin-polarised, light settings) to 42 s (44 atoms, 48 k-points, spin-polarised, light settings) on 16 vCPUs (AMD EPYC), summing to 3.3 min.", "r²SCAN relaxation, 2 runs (22 atoms, 108 k-points, spin-polarised, 6 steps): 43 to 47 s each on 16 vCPUs (AMD EPYC).", "r²SCAN single point with band energies (22 atoms, 120 k-points, bands at 134 k-points): 30 s on 16 vCPUs (AMD EPYC).", "Together these used 91 vCPU-minutes."]}}